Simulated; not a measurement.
{"formula": "La3TaN4", "space_group": "Pmn2_1", "property": "orbital make-up of the electronic states", "method": {"name": "r²SCAN, with Löwdin's projections of the states", "program": "our DFT code", "known_error": "In our tests on 61 crystals, our DFT code and VASP agreed within 0.05 eV on a centre and 1 point on a share nine times in ten, but another choice of orbitals often changes a share by 10 to 60% of itself, and typically moves a centre by 0.1 eV, or by 0.3 for an early metal's d and 0.7 for a metal's p."}, "notes": ["Our DFT code projects the states on free atoms' orbitals, made orthogonal by Löwdin's method, and our own script averages over energy, so counts and shares are approximate.", "A shell's centre is the mean energy of the middle 80% of its filled states, over all its element's atoms, and its marks are the means around their 10% and 90% points. Its count includes its share of the bonds, so a formally empty shell has one too.", "What a shell has below the lowest energy that is counted, as in the 2s bands of N, O and F, is left out, so its count can be short.", "Energies are from the valence-band top, and states are counted down to −12 eV. A shell may have gaps between its marks, so its centre is a mean and needn't be a level. Weight in a distant band can pull a mark far out, and the centre too.", "The shares of the highest filled and the lowest empty state are means over any states that are degenerate with them. Those within 0.3 eV can differ, since a flatter band nearby can outweigh that state.", "The rest of the states lies in shells that aren't named, such as most elements' outer s, or in no orbital, as between the atoms. Most metals' empty p shells aren't projected on, so their neighbours' counts and shares take in part of that weight.", "The d shell of La is wide enough to take in part of the neighbours' states, so its weight in the filled states can be too high.", "The f shell of La is empty in the free atom, so its count is mixed in from other states, and its weight in the filled states depends much on the projection.", "r²SCAN puts the empty f levels of La too low, so their share of the lowest empty states can be too high.", "These states are calculated without spin–orbit coupling, which would split Ta 5d.", "The remaining notes are on the crystal's structure and ground state.", "r²SCAN can choose the wrong magnetic order, or give one to a crystal that really has none."], "caution": "The crystal's structure or ground state is in some doubt; see the notes after the results.", "values": {"filled_shells": {"La 5d": {"electrons_per_atom": 1.6, "centre_eV": -3.23, "lower_mark_eV": -5.1, "upper_mark_eV": -0.4}, "La 4f": {"electrons_per_atom": 0.2, "centre_eV": -2.71, "lower_mark_eV": -4.8, "upper_mark_eV": -0.3}, "Ta 5d": {"electrons_per_atom": 2.8, "centre_eV": -4.65, "lower_mark_eV": -5.2, "upper_mark_eV": -3.5}, "N 2p": {"electrons_per_atom": 4.0, "centre_eV": -3.93, "lower_mark_eV": -5.1, "upper_mark_eV": -2.7}}, "shares_within_0.3_eV_of_the_valence_band_top_percent": {"La 5d": 66, "La 4f": 11, "N 2p": 10, "Ta 5d": 4, "the rest": 10}, "shares_within_0.3_eV_of_the_conduction_band_bottom_percent": {"La 5d": 71, "La 4f": 9, "N 2p": 7, "Ta 5d": 7, "the rest": 5}, "shares_of_the_highest_filled_state_percent": {"La 5d": 65, "La 4f": 12, "N 2p": 10, "Ta 5d": 4, "the rest": 9}, "shares_of_the_lowest_empty_state_percent": {"La 5d": 80, "N 2p": 7, "Ta 5d": 6, "La 4f": 5, "the rest": 3}}, "structure": {"cell": {"a": 7.852, "b": 7.124, "c": 5.534}, "sites": [["La", "2a", 0, 0.1581, 0], ["La", "4b", 0.2496, 0.3467, 0.4978], ["Ta", "2a", 0, 0.8363, 0.5397], ["N", "2a", 0, 0.111, 0.4773], ["N", "2a", 0, 0.8337, 0.889], ["N", "4b", 0.2124, 0.7029, 0.4637]], "relaxed_in": "r²SCAN", "starting_structure": "a calculated one from the Alexandria database"}, "ground_state": {"method": "r²SCAN", "program": "our DFT code", "energy_above_hull_meV_per_atom": 46, "magnetic_order": "antiferromagnetic"}, "notes_on_the_results": {"notes": ["The remaining notes are on the crystal's structure and ground state.", "Each spin is spread over several atoms or lies between them. The spin density's absolute value adds up to 1.37 μB per formula unit, and the moments within atomic spheres, without their signs, to 0.20. The state that counts as parallel spins has a net moment of 1.69 μB per formula unit.", "The ground state's band edges weren't searched for again with spin–orbit coupling, so its gap with that may be too wide."]}, "run_times": {"this_property": ["Our DFT code, r²SCAN single point with density of states (32 atoms, 4×4×4 k-mesh, 448-point k-mesh for the density of states, spin-polarised): 12 min on 16 vCPUs (Intel Xeon)."]}}